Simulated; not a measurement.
{"formula": "Pd2Au3Zn4", "space_group": "C2/m", "property": "Bader charges", "method": {"name": "r²SCAN, with Bader's analysis of the density", "program": "our DFT code", "known_error": "In our tests on over 100 crystals, our DFT code's and VASP's mean charges of an element differed by 0.01 e in the median, and by about 0.3 e at most, in perchlorates, where our DFT code's match a calculation with all the electrons."}, "notes": ["Sites are numbered by element in the order of the structure's list, and are given only where an element's atoms differ by 0.05 e or more.", "A Bader charge is not an oxidation state: in a salt it's usually smaller, and in an alloy it also counts how the atoms share the space.", "Our own script averages the atoms' charges, and gives any maximum of the density on a bond between two like atoms of a non-metal or metalloid to those atoms.", "Electrons between the atoms, as in an electride, count as an atom's unless the density has a maximum there.", "The values leave out spin–orbit coupling."], "values": {"mean_charges_e": {"Pd": -0.32, "Au": -0.53, "Zn": 0.56}, "charges_of_unlike_sites_e": {"Au1": -0.63, "Au2": -0.49}, "mean_basin_volumes_Å3": {"Pd": 16.6, "Au": 19.1, "Zn": 11.4}}, "structure": {"cell": {"a": 8.265, "b": 4.02, "c": 8.337, "beta": 100.81}, "sites": [["Pd", "4i", 0.3354, 0, 0.7899], ["Au", "2a", 0, 0, 0], ["Au", "4i", 0.3341, 0, 0.4247], ["Zn", "4i", 0.0071, 0, 0.3318], ["Zn", "4i", 0.3335, 0, 0.1084]], "relaxed_in": "r²SCAN", "starting_structure": "a calculated one from the Alexandria database"}, "ground_state": {"method": "r²SCAN", "program": "our DFT code", "energy_above_hull_meV_per_atom": 7, "magnetic_order": "none"}, "run_times": {"this_property": ["Our DFT code, r²SCAN single point with Bader charges (9 atoms, 648 k-points): 16 s on 16 vCPUs (AMD EPYC)."]}}